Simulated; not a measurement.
{"formula": "BaCaMn2O5", "space_group": "P4/mmm", "property": "relaxed structure and formation energy", "method": {"name": "r²SCAN+U (U = 1.7 eV on Mn)", "program": "dft", "known_error": "On oxides and halides with a U in our tests, it missed measured formation enthalpies by 0.03 eV per atom and volumes by 1% on average. Its competing phases and elements may have used any of our builds. Put on one zero, their energies agreed within 0.13 meV per atom in nine of ten, but about one magnetic run in fifty ended in another state."}, "notes": ["A learned potential took the relaxation's first steps, and DFT finished it. No distortion of lower symmetry was looked for, except any that an order of spins or orbitals brings, so the crystal may be unstable against one.", "The hull is built from a list of measured and predicted phases of these elements, in the same method. Most of those were relaxed by a learned potential and then loosely by DFT, which in a few left the potential's cell as it was.", "The energies of the metals with a U, and of O₂, F₂ and Cl₂, each have a shift that is fitted to measured formation enthalpies.", "A label such as O1 counts that element's sites, in the structure's order.", "The formation energy is relative to bcc Ba, fcc Ca, Mn's fitted energy and O₂'s fitted energy.", "Our list of phases has no other structure of this formula, so none was compared.", "Its gap is called direct or indirect in the zone of the magnetic cell, which is twice as large as the crystal's primitive cell and folds its bands.", "In our tests on oxides, the gap in r²SCAN with a U missed measured ones by 0.5 eV on average, and was about as often too wide as too narrow.", "r²SCAN+U can choose the wrong magnetic order, or give one to a crystal that really has none."], "caution": "Some of these results are doubtful; see the notes after them.", "structure": {"cell": {"a": 3.833, "c": 7.633}, "sites": [["Ba", "1a", 0, 0, 0], ["Ca", "1b", 0, 0, 0.5], ["Mn", "2h", 0.5, 0.5, 0.267], ["O", "1c", 0.5, 0.5, 0], ["O", "4i", 0, 0.5, 0.3009]], "relaxed_in": "r²SCAN+U (U = 1.7 eV on Mn)", "before_relaxation": {"source": "a calculated one from the Alexandria database", "space_group": "P4/mmm", "cell": {"a": 3.943, "c": 7.691}, "sites": [["Ba", "1a", 0, 0, 0], ["Ca", "1b", 0, 0, 0.5], ["Mn", "2h", 0.5, 0.5, 0.2632], ["O", "1c", 0.5, 0.5, 0], ["O", "4i", 0, 0.5, 0.3016]]}}, "values": {"formation_energy_eV_per_atom": -2.598, "energy_above_hull_meV_per_atom": 8, "band_gap_eV": 1.6, "gap_is_direct": false, "least_direct_gap_eV": 1.69, "density_g_per_cm3": 5.44, "volume_Å3_per_atom": 12.46, "magnetic_order": "antiferromagnetic", "kind_of_order_is_decided_in_this_method": true, "net_moment_μB_per_formula_unit": 0.0, "dimensions_of_bonding": 3, "is_polar": false, "nearest_neighbours_Å": {"Mn–O": 1.93, "Ca–O": 2.45, "Ba–O": 2.71}, "neighbours": {"Ba": "12 O (4 at 2.71 and 8 at 2.99 Å) [BaO₁₂ cuboctahedron]", "Ca": "8 O at 2.45 Å [CaO₈ cube]", "Mn": "5 O (4 at 1.93 and 1 at 2.04 Å) [MnO₅ square pyramid]", "O1": "2 Mn at 2.04 Å (180° apart) and 4 Ba at 2.71 Å", "O2": "2 Mn at 1.93 Å (165° apart), 2 Ca at 2.45 Å and 2 Ba at 2.99 Å"}, "shortest_distances_of_other_pairs_Å": {"Ca–Mn": 3.24, "Ba–Mn": 3.39, "Mn–Mn": 3.56, "Ba–Ca": 3.82, "Ba–Ba": 3.83, "Ca–Ca": 3.83}, "lowest_mixture_of_other_formulas": [{"formula": "Ba2Mn2O5", "space_group": "Ama2", "share_of_atoms": 0.5, "formation_energy_eV_per_atom": -2.559, "structure_is_from": "our own calculations"}, {"formula": "CaMn2O4", "space_group": "Pbcm", "share_of_atoms": 0.389, "formation_energy_eV_per_atom": -2.469}, {"formula": "CaO", "space_group": "Fm-3m", "share_of_atoms": 0.111, "formation_energy_eV_per_atom": -3.293, "structure_is_from": "the Materials Project"}], "energy_above_that_mixture_meV_per_atom": 8}, "notes_on_the_results": {"notes": ["Through its 12 O, Ba shares faces with 4 Ba, 2 Ca and 8 Mn, and corners with 4 Ba and 8 Ca. Through its 8 O, Ca shares faces with 2 Ba, edges with 4 Ca and 8 Mn, and corners with 8 Ba. Through its 5 O, Mn shares faces with 4 Ba, edges with 4 Ca, and corners with 5 Mn (Mn–O–Mn 165 to 180°).", "In rougher runs, whose k-points may differ, another magnetic order lies only 2.9 meV per Mn above the one that is given, and has a gap in r²SCAN+U that is about 1.3 eV narrower.", "Occupations of the d shells' natural orbitals, out of 1 for each spin, with U = 1.7 eV on Mn: Mn, majority 0.99 × 3, 0.95, 0.42 and minority 0.25, 0.19, 0.11, 0.10 × 2.", "The electrons with a U may settle in several states, and this is the lowest that a search found in this cell."]}, "run_times": {"relaxation_and_ground_state": ["The learned potential PET-OMat, first guess at the structure, which DFT may not use (9 atoms): 9 s on 4 vCPUs (Intel Xeon).", "r²SCAN+U single point, 18 runs (spin-polarised): from 9 s (9 atoms, 72 k-points) to 31 s (9 atoms, 810 k-points) on 4 vCPUs (AMD EPYC), summing to 5.3 min.", "r²SCAN+U single point, 3 runs (18 atoms, spin-polarised): from 12 s to 13 s (both of those: 128 k-points, light settings) on 16 vCPUs (AMD EPYC), summing to 37 s.", "r²SCAN+U search for the lowest filling of the orbitals, 2 runs (spin-polarised, light settings): 9 s (18 atoms, 18 k-points) and 16 s (9 atoms, 32 k-points) on 4 vCPUs (AMD EPYC).", "r²SCAN+U relaxation, 3 runs (spin-polarised): from 12 s (18 atoms, 36 k-points, 6 steps) to 19 s (9 atoms, 810 k-points, 5 steps) on 16 vCPUs (AMD EPYC), summing to 48 s.", "r²SCAN+U single point with band energies, 2 runs (18 atoms, 245 k-points, spin-polarised): 12 s (bands at 9 k-points) and 14 s (bands at 40 k-points) on 16 vCPUs (AMD EPYC).", "Together these used 53 vCPU-minutes."]}}